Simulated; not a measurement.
{"formula": "V5SiB2", "space_group": "I4/mcm", "property": "surface energy and work function", "of": {"face": "(1 1 0)", "terminations": ["half a plane of V, with V2Si2 at 0.65 Å beneath it as cut", "half a plane of V, with B at 0.44 Å beneath it as cut"]}, "method": {"name": "r²SCAN on a slab", "program": "dft", "known_error": "In our r²SCAN tests, work functions were 0.2 eV too low on average and up to 0.7 (37 faces of 16 crystals), and five elements' mean surface energies within 21% of measurement; compounds' are untested."}, "notes": ["The surface stress is rough: in our test on one face of a metal, it went from 0.8 to 1.9 N/m with the mesh and the thickness.", "The cut leaves half of one plane on each side, and a face that ends in a whole plane can have very different values.", "The cut breaks 41.4 V–V (2.59 to 3.10 Å), 20.7 V–B (2.22 to 2.31 Å) and 13.8 V–Si (2.45 Å) bonds per nm², for the two new faces together.", "The slab's two sides differ, so its energy and stress are their means, and any pair of numbers is in the order of the terminations.", "The slab is bare and stoichiometric. A learned potential (PET-OMat) chose its cut and starting positions, from which r²SCAN relaxed it, with its middle held. A reconstruction may have been missed, and no other thickness was tried."], "structure": {"cell": {"a": 5.754, "c": 10.697}, "sites": [["V", "4c", 0, 0, 0], ["V", "16l", 0.1696, 0.6696, 0.1372], ["Si", "4a", 0, 0, 0.25], ["B", "8h", 0.3847, 0.8847, 0]], "relaxed_in": "r²SCAN", "starting_structure": "a measured one from the Crystallography Open Database", "slab": {"atoms": 96, "thickness_A": 12.2, "surface_cell": {"a": 8.14, "b": 10.7, "gamma": 90.0}}}, "values": {"mean_surface_energy_J_per_m2": 3.5, "work_function_eV": [4.2, 4.14], "mean_tensile_surface_stress_averaged_over_directions_N_per_m": 2.6, "outer_atoms_move_out_from_slab_middle_A": [{"V": -0.23}, {"V": -0.39}]}, "ground_state": {"method": "r²SCAN", "program": "dft", "energy_above_hull_meV_per_atom": 0, "magnetic_order": "none"}, "notes_on_the_results": {"notes": ["Another cut of this face gives 3.41 J/m², as the mean of its two sides."]}, "run_times": {"this_property": ["The learned potential PET-OMat, first guess at the structure, which DFT may not use (16 atoms): 14 s on 4 vCPUs (Intel Xeon).", "The learned potential PET-OMat, screening and relaxations of candidate slabs, 3 runs (at most 112 atoms): from 79 s (1 face) to 2.6 min (13 faces) on 16 vCPUs (AMD EPYC), summing to 5.4 min.", "r²SCAN relaxation in a fixed cell (32 atoms, 49 k-points, cell with vacuum, 5 steps): 35 s on 16 vCPUs (AMD EPYC).", "r²SCAN relaxation in a fixed cell (32 atoms, 49 k-points, cell with vacuum, 4 steps): 57 s on 4 vCPUs (Intel Xeon 6975P-C).", "r²SCAN single point, 3 runs: from 53 s (32 atoms, 100 k-points, cell with vacuum) to 81 s (16 atoms, 1,300 k-points) on 4 vCPUs, summing to 3.5 min.", "r²SCAN relaxation in a fixed cell, 5 runs (cell with vacuum): from 45 s (48 atoms, 36 k-points, 5 steps) to 6.2 min (96 atoms, 21 k-points, 8 steps) on 16 vCPUs, summing to 14 min.", "r²SCAN single point, 10 runs: from 23 s (16 atoms, 1,296 k-points) to 8.7 min (96 atoms, 50 k-points, cell with vacuum) on 16 vCPUs, summing to 21 min.", "Together these used 11 vCPU-hours.", "These runs were for 7 cuts of its faces together."]}}